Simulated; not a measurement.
{"formula": "Zn3Ta2O8", "space_group": "C2/c", "property": "relaxed structure and formation energy", "method": {"name": "r²SCAN", "program": "dft", "known_error": "On oxides and halides in our tests, it missed measured formation enthalpies by 0.07 eV per atom and volumes by 1% on average. Its competing phases and elements may have used one too. Put on one zero, their energies agreed within 0.13 meV per atom in nine of ten, but about one magnetic run in fifty ended in another state."}, "notes": ["A learned potential took the relaxation's first steps, and DFT finished it. No distortion of lower symmetry was looked for, except any that an order of spins or orbitals brings, so the crystal may be unstable against one.", "The values with spin–orbit coupling rest on a further run, with no atom moved. All the others leave it out.", "The hull is built from a list of measured and predicted phases of these elements, in the same method. Most of those were relaxed by a learned potential and then loosely by DFT, which in a few left the potential's cell as it was.", "In our tests the cohesive energies of 22 transition metals missed by 0.4 eV per atom on average, and a compound carries its elements' errors in proportion.", "A label such as Zn1 counts that element's sites, in the structure's order.", "The formation energy is relative to hcp Zn, bcc Ta and O₂ molecules.", "Our list of phases has no other structure of this formula, so none was compared.", "In a wide-gap oxide of Ti, V, Nb, Ta, Mo or W, the gap in r²SCAN is typically 0 to 15% below the measured edge of absorption, by our tests."], "values": {"formation_energy_eV_per_atom": -2.438, "energy_above_hull_meV_per_atom": 0, "cohesive_energy_eV_per_atom": 5.75, "band_gap_eV": 4.26, "gap_is_direct": true, "least_direct_gap_eV": 4.26, "density_g_per_cm3": 7.16, "volume_Å3_per_atom": 12.24, "magnetic_order": "none", "formation_energy_with_spin_orbit_eV_per_atom": -2.436, "band_gap_with_spin_orbit_eV": 4.25, "least_direct_gap_with_spin_orbit_eV": 4.26, "dimensions_of_bonding": 3, "is_polar": false, "nearest_neighbours_Å": {"Ta–O": 1.89, "Zn–O": 1.92}, "neighbours": {"Zn1 and Zn2": "4 O at 1.92 to 2.04 Å [ZnO₄, with angles of 88 to 117°]", "Ta": "6 O at 1.89 to 2.13 Å [TaO₆ octahedron, uneven bonds, angles 74 to 101°]", "O1 and O3": "1 Zn at 1.92 to 1.95 Å and 2 Ta at 1.98 to 2.13 Å", "O2 and O4": "1 Ta at 1.89 to 1.90 Å and 2 Zn at 1.95 to 2.04 Å"}, "shortest_distances_of_other_pairs_Å": {"Zn–Zn": 2.86, "Ta–Ta": 3.24, "Zn–Ta": 3.32}, "lowest_mixture_of_other_formulas": [{"formula": "ZnTa2O6", "space_group": "Pbcn", "share_of_atoms": 0.692, "formation_energy_eV_per_atom": -2.794, "structure_is_from": "the Materials Project"}, {"formula": "ZnO", "space_group": "P6_3mc", "share_of_atoms": 0.308, "formation_energy_eV_per_atom": -1.636, "structure_is_from": "the Materials Project"}], "energy_above_that_mixture_meV_per_atom": -1}, "measured": ["Measured: band gap 4.5 eV (powder, UV-Vis diffuse reflectance).", "Measured: volume 12.26 Å³/atom (diffraction)."], "structure": {"cell": {"a": 8.866, "b": 8.41, "c": 9.504, "beta": 116.1}, "sites": [["Zn", "4e", 0, 0.2378, 0.25], ["Zn", "8f", 0.1579, 0.4778, 0.9954], ["Ta", "8f", 0.0813, 0.1424, 0.6272], ["O", "8f", 0.04, 0.1014, 0.1045], ["O", "8f", 0.0548, 0.3639, 0.5905], ["O", "8f", 0.15, 0.1345, 0.8552], ["O", "8f", 0.1968, 0.3767, 0.3547]], "relaxed_in": "r²SCAN", "before_relaxation": {"source": "a calculated one from the Materials Project", "space_group": "C2/c", "cell": {"a": 8.881, "b": 8.419, "c": 9.515, "beta": 116.07}, "sites": [["Zn", "4e", 0, 0.2387, 0.25], ["Zn", "8f", 0.1585, 0.4779, 0.9961], ["Ta", "8f", 0.0809, 0.1427, 0.6269], ["O", "8f", 0.0401, 0.1013, 0.1047], ["O", "8f", 0.0549, 0.3645, 0.5908], ["O", "8f", 0.1497, 0.1351, 0.8552], ["O", "8f", 0.1972, 0.3765, 0.3552]]}}, "notes_on_the_results": {"notes": ["Through its 4 O, Zn1 shares corners with 2 Zn (Zn–O–Zn 110°) and 6 Ta. Through its 4 O, Zn2 shares an edge with 1 Zn, and corners with 1 Zn (Zn–O–Zn 110°) and 5 Ta. Through its 6 O, Ta shares edges with 2 Ta, and corners with 8 Zn.", "The relaxed crystal is itself among the listed phases, one from the Materials Project, and the Materials Project or the COD lists a sample in its space group.", "No moments survive from a start with parallel spins.", "The band gap is direct, at Γ. The valence bands are as high at a point near k = (0, 0.34, 0), to within 0.01 eV. Here k is in the reciprocal axes of the conventional cell."]}, "run_times": {"relaxation_and_ground_state": ["r²SCAN single point, 3 runs (26 atoms): from 11 s (24 k-points) to 23 s (144 k-points) on 4 vCPUs, summing to 47 s.", "r²SCAN relaxation (26 atoms, 32 k-points, 6 steps): 22 s on 4 vCPUs (Intel Xeon 6975P-C).", "r²SCAN single point with band energies (26 atoms, 32 k-points, bands at 89 k-points): 3 s on one H100 GPU.", "r²SCAN single point with band energies, 3 runs (26 atoms, 32 k-points): from 36 s (bands at 28 k-points) to 42 s (bands at 15 k-points) on 4 vCPUs, summing to 1.9 min.", "r²SCAN+SOC single point with band energies (26 atoms, 24 k-points, bands at 11 k-points): 11 s on 16 vCPUs (AMD EPYC).", "Together these used 15 vCPU-minutes and 3 s of an H100."]}}